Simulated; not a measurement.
{"formula": "Ba3PN", "space_group": "P6_3/mmc", "property": "effective masses", "method": {"name": "r²SCAN+rVV10 without spin–orbit coupling or phonons, as the bare bands' conductivity masses, averaged over each edge's carriers at 300 K", "program": "The DFT code and BoltzTraP2 26.3.1", "known_error": "In our tests against HSE06 with spin–orbit coupling, r²SCAN's mean masses were 8% off for the electrons of 12 semiconductors and 13% off for the holes of nine, which were mostly too light."}, "notes": ["A carrier's mass is the harmonic mean over directions.", "The distance to the next band is the least at one k-point, among the states within 0.1 eV of the edge."], "caution": "The crystal's structure or ground state is in some doubt; see the notes after the results.", "values": {"electron_mass_mₑ": 0.42, "electron_masses_by_direction_mₑ": {"in the ab plane": 0.31, "along c": 1.2}, "electron_density_of_states_mass_mₑ": 0.74, "effective_density_of_conduction_states_at_300_K_per_cm3": 1.6e+19, "conduction_bottom_at": "Γ", "distance_to_the_next_conduction_band_eV": 0.0, "hole_mass_mₑ": 0.4, "hole_masses_by_direction_mₑ": {"in the ab plane": 0.62, "along c": 0.23}, "hole_density_of_states_mass_mₑ": 0.4, "effective_density_of_valence_states_at_300_K_per_cm3": 6.4e+18, "valence_top_at": "Γ", "distance_to_the_next_valence_band_eV": 0.15}, "structure": {"cell": {"a": 7.184, "c": 6.465}, "sites": [["Ba", "6h", 0.8336, 0.6672, 0.25], ["P", "2c", "1/3", "2/3", 0.25], ["N", "2a", 0, 0, 0]], "relaxed_in": "r²SCAN+rVV10", "starting_structure": "a calculated one from the Alexandria database"}, "ground_state": {"method": "r²SCAN+rVV10", "program": "dft", "energy_above_hull_meV_per_atom": 14, "magnetic_order": "none"}, "notes_on_the_results": {"notes": ["Two bands meet at the conduction bottom.", "The remaining notes are on the crystal's structure and ground state.", "The crystal lies 14 meV per atom above another structure of this formula, one from our own calculations in space group P2_1/c.", "At its size, the gap in r²SCAN+rVV10 is typically 20 to 40% too narrow, by our tests, and can be under half the real one."]}, "run_times": {"this_property": ["r²SCAN+rVV10 single point with band energies (10 atoms, 4×4×4 k-mesh, bands at 28 k-points): 13 s on 4 vCPUs (AMD EPYC).", "r²SCAN+rVV10 single point with band energies, 5 runs (10 atoms, 4×4×4 k-mesh): from 6 s (bands at 50 k-points) to 15 s (bands at 320 k-points) on 16 vCPUs (AMD EPYC), summing to 50 s.", "BoltzTraP2, band interpolation and Boltzmann transport (10 atoms, 9 bands, 183 irreducible k-points): 15 s on 4 vCPUs (AMD EPYC).", "Together these used 15 vCPU-minutes."]}}